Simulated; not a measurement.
{"formula": "CeRu2Si2", "space_group": "I4/mmm", "property": "surface energy and work function", "of": {"face": "(1 0 1)", "termination": "half a plane of Ce, with Ru at 0.96 Å beneath it as cut"}, "method": {"name": "r²SCAN on a slab", "program": "dft", "known_error": "In our r²SCAN tests on four faces of Fe and Ni, work functions were 0.25 to 1.0 eV too low, and Fe's mean surface energy matched measurement; other magnets' are untested."}, "notes": ["The slab was started in the crystal's magnetic order, and no other was tried at the face.", "Its f electrons can settle in other orbitals than the crystal's, which isn't checked directly. In our tests that moved a metal's surface energy by about 0.1 J/m², and made an oxide's far too high.", "The surface stress is rough: in our test on one face of a metal, it went from 0.8 to 1.9 N/m with the mesh and the thickness.", "The moments are sizes, for each element's outermost atoms, however deep those lie. Each is within a sphere whose radius is about 0.4 of its atom's shortest bond, so a change in that bond at the face changes the value by that alone.", "The cut leaves half of one plane on each side, and a face that ends in a whole plane can have very different values.", "The cut breaks 18.0 Ce–Ru (3.21 Å), 18.0 Ce–Si (3.25 Å), 9.0 Ru–Ru (2.97 Å) and 9.0 Ru–Si (2.38 Å) bonds per nm², for the two new faces together.", "The slab is bare and stoichiometric. A learned potential (PET-OMat) chose its cut and starting positions, from which r²SCAN relaxed it. A reconstruction may have been missed, and no other thickness was tried.", "The remaining notes are on the crystal's structure and ground state.", "r²SCAN leaves the 4f electron of trivalent Ce at the Fermi level, which can make an insulator a metal. A partly filled 4f shell has several states in r²SCAN, and a calculation can end in one that is up to 0.1 eV per atom above the lowest.", "r²SCAN can give a metal moments that are too large, or that the real one lacks, and can choose the wrong order."], "caution": "Some of these results are doubtful; see the notes after them.", "values": {"surface_energy_J_per_m2": 2.26, "work_function_eV": 3.02, "tensile_surface_stress_averaged_over_directions_N_per_m": 1.2, "outer_atoms_move_out_from_slab_middle_A": {"Ce": -0.28}, "moment_within_spheres_of_topmost_atoms_μB": {"Ce": 1.02}, "their_moment_within_spheres_in_the_crystal_μB": {"Ce": 0.83}}, "structure": {"cell": {"a": 4.201, "c": 9.72}, "sites": [["Ce", "2a", 0, 0, 0], ["Ru", "4d", 0, 0.5, 0.25], ["Si", "4e", 0, 0, 0.3644]], "relaxed_in": "r²SCAN", "starting_structure": "a measured one from the Crystallography Open Database", "slab": {"atoms": 30, "thickness_A": 11.6, "surface_cell": {"a": 5.7, "b": 8.23, "gamma": 108.4}}}, "ground_state": {"method": "r²SCAN", "program": "dft", "energy_above_hull_meV_per_atom": 0, "magnetic_order": "ferromagnetic"}, "notes_on_the_results": {"notes": ["Those differ slightly, which adds to the error of any difference between the runs, and can by itself fail a check.", "Another cut of this face gives 2.23 J/m²."]}, "run_times": {"this_property": ["The learned potential PET-OMat, first guess at the structure, which DFT may not use (5 atoms): 11 s on 4 vCPUs (AMD EPYC).", "The learned potential PET-OMat, screening and relaxations of candidate slabs, 3 runs (at most 96 atoms): from 27 s (1 face) to 1.9 min (12 faces) on 16 vCPUs (AMD EPYC), summing to 3.1 min.", "r²SCAN relaxation in a fixed cell, 4 runs (spin-polarised, cell with vacuum): from 27 s (15 atoms, 81 k-points, 4 steps) to 3.6 min (30 atoms, 35 k-points, 7 steps) on 16 vCPUs (AMD EPYC), summing to 6.1 min.", "r²SCAN single point, 7 runs (spin-polarised): from 24 s (5 atoms, 2,873 k-points) to 2.2 min (30 atoms, 70 k-points, cell with vacuum) on 16 vCPUs, summing to 6.7 min.", "r²SCAN single point, 2 runs (5 atoms, 2,366 k-points, spin-polarised): 61 to 83 s each on 4 vCPUs (AMD EPYC).", "r²SCAN relaxation in a fixed cell (30 atoms, 49 k-points, spin-polarised, cell with vacuum, 4 steps): 8.8 min on 16 vCPUs (AMD EPYC).", "r²SCAN single point (30 atoms, 100 k-points, spin-polarised, cell with vacuum): 10 min on 16 vCPUs (AMD EPYC).", "Together these used 9.5 vCPU-hours.", "These runs were for 5 cuts of its faces together."]}}